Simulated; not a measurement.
{"formula": "Ca7As3N2", "space_group": "Cmmm", "property": "optical response and colour of a metal", "method": {"name": "r²SCAN+rVV10", "program": "dft", "known_error": "In our tests on 21 metals, its reflectance near 633 nm missed the measured one by 4 percentage points in the median, but by 19 to 28 in copper, TiN and AuAl₂, and in an earlier test by 38 in VN."}, "notes": ["The spectrum is that of independent particles, without local fields or spin–orbit coupling. The free electrons' damping isn't calculated, but taken as 0.1 eV. The transitions between bands are smeared by 0.1 eV, and their lifetimes, which would smooth peaks and dips, are left out.", "A reflectance is a flat surface's at normal incidence, and the colour is that of its mirror reflection in daylight. They and ε are means over polarisations. The film is free-standing and has that mean ε, and the sunlight is AM1.5G. The sphere is far smaller than the wavelength, and a value for a range is a mean over photon energy.", "Local fields would change ε most for light polarised perpendicular to its layers.", "The lowest plasmon is taken as the first energy at which ε₁ rises through zero with an ε₂ under 2, or under 5 if that zero is sharp. The strongest peak of energy loss can lie far higher."], "values": {"unscreened_plasma_energy_of_free_electrons_eV": 1.99, "least_unscreened_plasma_energy_over_polarisations_eV": 1.62, "polarisation_of_plasmon_and_onset": "along b", "lowest_plasmon_eV": 6.33, "interband_onset_eV": null, "reflectance_percent": {"450 nm": 29, "550 nm": 22, "633 nm": 18, "650 nm": 17}, "permittivity_at_633_nm": {"ε1": 6.1, "ε2": 0.82}, "interband_ε2": {"0.5 eV": 12, "0.75 eV": 3.7, "1 eV": 4.3, "1.25 eV": 4.0, "1.5 eV": 1.5, "2 eV": 0.82, "3 eV": 5.4, "5 eV": 10}, "colour_CIELAB": {"L*": 54, "a*": -1, "b*": -11, "C*": 11}, "sunlight_absorbed_by_an_opaque_piece_percent": 75, "daylight_through_a_10_nm_film_percent": 78, "width_of_hyperbolic_range_eV": 0.05, "absorption_of_a_small_sphere_in_water_um2_per_um3": {"400 to 700 nm": 3.9, "700 to 1350 nm": 9.0}, "mean_interband_ε2_from_800_to_2500_nm": 4.2}, "structure": {"cell": {"a": 4.744, "b": 24.042, "c": 4.594}, "sites": [["Ca", "2a", 0, 0, 0], ["Ca", "4i", 0, 0.1981, 0], ["Ca", "4i", 0, 0.401, 0], ["Ca", "4j", 0, 0.0987, 0.5], ["As", "2c", 0.5, 0, 0.5], ["As", "4j", 0, 0.3147, 0.5], ["N", "4i", 0, 0.0995, 0]], "relaxed_in": "r²SCAN+rVV10", "starting_structure": "a calculated one from the Alexandria database"}, "ground_state": {"method": "r²SCAN+rVV10", "program": "dft", "energy_above_hull_meV_per_atom": 110, "magnetic_order": "none"}, "notes_on_the_results": {"notes": ["The free electrons' plasma energy is 1.99 eV (1.9 along a, 2.4 along b and 1.6 along c). The plasmon is given for light polarised along b, where the crystal conducts best. That polarisation's ε₁ first rises through zero at 1.17 eV, but with an ε₂ of 5.4 that is too damped to count as a plasmon. The lowest zero that is sharp, or has little loss, is the plasmon at 6.33 eV. By axis, the lowest plasmons are: none under 8 eV (a zero at 0.80 eV is too damped) along a, 6.33 eV (a zero at 1.17 eV is too damped) along b and 0.70 eV along c.", "Up to 8 eV, the mean ε₂ of the transitions between bands has a local peak of 12 at 4.2 eV. For light polarised along b, the ε₂ of the transitions between bands is already over 1 at 0.3 eV, the lowest energy that is looked at, so no onset is given. But it falls under 1 higher up. Counting only energies below 5 eV, it stays there longest from 1.87 eV, and that stretch ends at 2.49 eV. A clear window, in which it stays under 1 just above the plasmon, is looked for only where the plasmon lies under 5 eV.", "At 633 nm, by axis, ε is 6.4 + 0.80i along a, 3.5 + 0.72i along b and 8.5 + 0.93i along c. Depending on the polarisation, it reflects 19% along a, 10% along b and 24% along c, a contrast of 14 points.", "Between 0.5 and 5 eV, a small sphere of it in water absorbs with its most prominent peak at 1.32 eV, where its cross-section for each volume is 12 μm² per μm³ and ε is 0.00 + 4.6i for the polarisation that absorbs most. By 5 eV that cross-section has risen further, to 45. The sphere's plasmon needs ε₁ near −3.5 and a small ε₂.", "From 0.77 eV to 0.82 eV the crystal is hyperbolic: ε₁ is negative for one polarisation and positive for another, and in both larger in size than ε₂. The loss matters least at 0.79 eV, where ε is −0.31 + 5.5i along a, −6.7 + 5.5i along b and 2.8 + 2.4i along c. Its lower end is set by the positive ε₁, and just beyond it ε is 2.1 + 2.3i along c. Its upper end is set by the negative ε₁, and just beyond it ε is −5.1 + 5.5i along b."]}, "run_times": {"this_property": ["r²SCAN+rVV10 single point with independent-particle optics (12 atoms, 270 k-points, 135-point k-mesh for the optics, 173 bands, k·p interpolation between the k-points): 26 s on 16 vCPUs (AMD EPYC)."]}}